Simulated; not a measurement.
{"formula": "Ni2AgIn2", "space_group": "P4/mbm", "property": "relaxed structure and formation energy", "method": {"name": "r²SCAN", "program": "dft", "known_error": "On alloys and other crystals with few anions or none in our tests, it missed measured formation enthalpies by 0.05 eV per atom and volumes by 1.5% on average. Its competing phases and elements may have used any of our builds. Put on one zero, their energies agreed within 0.13 meV per atom in nine of ten, but about one magnetic run in fifty ended in another state."}, "notes": ["A learned potential took the relaxation's first steps, and DFT finished it. No distortion of lower symmetry was looked for, except any that an order of spins or orbitals brings, so the crystal may be unstable against one.", "The hull is built from a list of measured and predicted phases of these elements, in the same method. Most of those were relaxed by a learned potential and then loosely by DFT, which in a few left the potential's cell as it was.", "In our tests the cohesive energies of 22 transition metals missed by 0.4 eV per atom on average, and a compound carries its elements' errors in proportion.", "The states at the Fermi level are averaged over about 0.1 eV.", "The formation energy is relative to ferromagnetic fcc Ni, fcc Ag and tetragonal In.", "Our list of phases has no other structure of this formula, so none was compared."], "values": {"formation_energy_eV_per_atom": -0.072, "energy_above_hull_meV_per_atom": 105, "cohesive_energy_eV_per_atom": 3.47, "band_gap_eV": 0.0, "states_at_fermi_level_per_eV_per_atom": 0.44, "unenhanced_sommerfeld_coefficient_mJ_per_K2_per_mol_of_atoms": 1.04, "density_g_per_cm3": 9.46, "volume_Å3_per_atom": 15.96, "magnetic_order": "none", "dimensions_of_bonding": 3, "is_polar": false, "nearest_neighbours_Å": {"Ni–In": 2.59, "Ni–Ag": 2.82}, "neighbours": {"Ni": "6 In (2 at 2.59 and 4 at 2.64 Å), 3 Ni (1 at 2.60 and 2 at 3.10 Å) and 2 Ag at 2.82 Å", "Ag": "4 Ni at 2.82 Å, 8 In at 3.09 Å and 2 Ag at 3.10 Å", "In": "6 Ni (2 at 2.59 and 4 at 2.64 Å), 4 Ag at 3.09 Å and 2 In at 3.10 Å"}, "lowest_mixture_of_other_formulas": [{"formula": "NiIn", "space_group": "P6/mmm", "share_of_atoms": 0.8, "formation_energy_eV_per_atom": -0.222, "structure_is_from": "the Materials Project"}, {"formula": "Ag", "share_of_atoms": 0.2}], "energy_above_that_mixture_meV_per_atom": 105}, "structure": {"cell": {"a": 7.17, "c": 3.105}, "sites": [["Ni", "4g", 0.1281, 0.6281, 0], ["Ag", "2a", 0, 0, 0], ["In", "4h", 0.3322, 0.8322, 0.5]], "relaxed_in": "r²SCAN", "before_relaxation": {"source": "a calculated one from the Alexandria database", "space_group": "P4/mbm", "cell": {"a": 7.213, "c": 3.191}, "sites": [["Ni", "4g", 0.1278, 0.6278, 0], ["Ag", "2a", 0, 0, 0], ["In", "4h", 0.3317, 0.8317, 0.5]]}}, "notes_on_the_results": {"notes": ["No lower state came from starting with parallel or opposed spins."]}, "run_times": {"relaxation_and_ground_state": ["The learned potential PET-OMat, first guess at the structure, which DFT may not use (10 atoms): 9 s on 4 vCPUs (AMD EPYC).", "r²SCAN single point, 10 runs: from 12 s (10 atoms, 192 k-points, light settings) to 49 s (20 atoms, 96 k-points, spin-polarised, light settings) on 4 vCPUs (Intel Xeon), summing to 4.8 min.", "r²SCAN single point (20 atoms, 96 k-points, spin-polarised, light settings): 10 s on 16 vCPUs (AMD EPYC).", "r²SCAN relaxation (10 atoms, 224 k-points, 6 steps): 65 s on 4 vCPUs (Intel Xeon).", "r²SCAN relaxation (10 atoms, 550 k-points, 6 steps): 11 s on 16 vCPUs (Intel Xeon).", "r²SCAN single point with band energies (10 atoms, 288 k-points, bands at 158 k-points): 16 s on 16 vCPUs (Intel Xeon).", "Together these used 34 vCPU-minutes."]}}